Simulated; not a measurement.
{"formula": "Ag2InGaTe4", "space_group": "I-4", "property": "surface energy and band edges", "of": {"face": "(1 0 1)", "terminations": ["Ag, with Te at 0.61 Å beneath it as cut", "Te, with Ga at 0.70 Å, Te at 1.37 Å and In at 2.12 Å beneath it as cut"]}, "method": {"name": "r²SCAN+rVV10 on a slab, with HSE06 for the band edges that are marked so", "program": "dft", "known_error": "In our tests on ten faces, ionisation energies were on average 0.4 eV off in HSE06 and 0.8 in r²SCAN, and up to 1.1 and 1.7 too low (MgO), and seven faces' affinities 0.3 and 0.4 eV off on average, and up to 0.9 and 1.2; the surface energy is untested."}, "notes": ["Those differ slightly, which adds to the error of any difference between the runs, and can by itself fail a check.", "The cut breaks 6.7 Ag–Te (2.76 to 2.78 Å) and 2.2 Ga–Te (2.63 Å) bonds per nm², for the two new faces together.", "The slab's two sides differ, so its energy and stress are their means, and any pair of numbers is in the order of the terminations.", "The slab is bare and stoichiometric. A learned potential (PET-OMat) chose its cut and starting positions, from which r²SCAN+rVV10 relaxed it, with its middle held. A reconstruction may have been missed.", "The remaining notes are on the crystal's structure and ground state.", "r²SCAN+rVV10 puts Cu's and Ag's filled d levels too high, so such a compound's gap is typically 0.6 to 1.1 eV too narrow, and can close.", "With spin–orbit coupling a gap in r²SCAN+rVV10 is usually too narrow, so it needn't be nearer the real one than the gap without."], "caution": "Some of these results are doubtful; see the notes after them.", "values": {"mean_surface_energy_J_per_m2": 0.41, "ionisation_energy_eV": [5.13, 5.24], "electron_affinity_eV": [4.44, 4.55], "ionisation_energy_hse06_eV": [5.37, 5.49], "electron_affinity_hse06_eV": [4.23, 4.36], "mean_tensile_surface_stress_averaged_over_directions_N_per_m": 0.2, "outer_atoms_move_out_from_slab_middle_A": [{"Ag": -1.08}, {"Te": -0.15}]}, "structure": {"cell": {"a": 6.398, "c": 12.418}, "sites": [["Ag", "2a", 0, 0, 0], ["Ag", "2c", 0, 0.5, 0.25], ["In", "2b", 0, 0, 0.5], ["Ga", "2d", 0, 0.5, 0.75], ["Te", "8g", 0.2373, 0.2573, 0.8697]], "relaxed_in": "r²SCAN+rVV10", "starting_structure": "a calculated one from the Materials Project", "slab": {"atoms": 32, "thickness_A": 22.8, "surface_cell": {"a": 6.4, "b": 7.68, "gamma": 114.6}}}, "ground_state": {"method": "r²SCAN+rVV10", "program": "dft", "energy_above_hull_meV_per_atom": 2, "magnetic_order": "none"}, "notes_on_the_results": {"notes": ["Relaxing forms new Ag–Ag bonds of 2.97 Å.", "It moves Ag atoms by up to 1.3 Å, so the values are of a face that has rearranged, and may no longer end as it was cut.", "The values leave out spin–orbit coupling, which takes the crystal's gap from 0.69 to 0.50 eV, and can move both band edges.", "Another cut of this face gives 0.42 J/m², as the mean of its two sides."]}, "run_times": {"this_property": ["The learned potential PET-OMat, first guess at the structure, which DFT may not use (8 atoms): 6 s on 4 vCPUs (AMD EPYC).", "The learned potential PET-OMat, screening and relaxations of candidate slabs, 3 runs (at most 128 atoms): from 43 s (1 face) to 5.3 min (14 faces) on 16 vCPUs, summing to 7.4 min.", "r²SCAN+rVV10 single point, 28 runs: from 19 s (16 atoms, 96 k-points) to 2.9 min (64 atoms, 36 k-points, cell with vacuum) on 16 vCPUs, summing to 30 min.", "r²SCAN+rVV10 single point, 3 runs (8 atoms): from 27 s (128 k-points) to 36 s (150 k-points) on 4 vCPUs (AMD EPYC), summing to 94 s.", "r²SCAN+rVV10 relaxation in a fixed cell, 9 runs (cell with vacuum): from 40 s (24 atoms, 12 k-points, 5 steps) to 3.5 min (48 atoms, 8 k-points, 14 steps) on 16 vCPUs, summing to 15 min.", "r²SCAN+rVV10 single point with band energies, 4 runs (cell with vacuum): from 90 s (32 atoms, 20 k-points, bands at 20 k-points) to 4.7 min (64 atoms, 15 k-points, bands at 17 k-points) on 16 vCPUs (AMD EPYC), summing to 9.9 min.", "r²SCAN+rVV10 single point with band energies (8 atoms, 75 k-points, bands at 1 k-point): 12 s on 4 vCPUs (AMD EPYC).", "HSE06 single point (8 atoms, 75 k-points): 14 s on 16 vCPUs (AMD EPYC).", "HSE06 single point, 4 runs: from 1.9 min (8 atoms, 75 k-points) to 19 min (24 atoms, 9 k-points, cell with vacuum) on 16 vCPUs, summing to 41 min.", "HSE06 single point, 2 runs (48 atoms, cell with vacuum): 30 min (4 k-points) and 43 min (6 k-points) on 32 vCPUs (AMD EPYC).", "r²SCAN+rVV10 relaxation in a fixed cell (64 atoms, 9 k-points, cell with vacuum, 14 steps): 84 min on 16 vCPUs (AMD EPYC).", "r²SCAN+rVV10 single point (64 atoms, 16 k-points, cell with vacuum): 14 min on 16 vCPUs (AMD EPYC).", "r²SCAN+rVV10 single point with band energies (64 atoms, 16 k-points, bands at 14 k-points, cell with vacuum): 40 min on 16 vCPUs (AMD EPYC).", "Together these used 104 vCPU-hours.", "These runs were for 6 cuts of its faces together."]}}